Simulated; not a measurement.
{"formula": "MgHfCu2", "space_group": "Fm-3m", "property": "optical response and colour of a metal", "method": {"name": "r²SCAN", "program": "dft", "known_error": "In our tests on 21 metals, its reflectance near 633 nm missed the measured one by 4 percentage points in the median, but by 19 to 28 in copper, TiN and AuAl₂, and in an earlier test by 38 in VN."}, "notes": ["The spectrum is that of independent particles, without local fields or spin–orbit coupling. The free electrons' damping isn't calculated, but taken as 0.1 eV. The transitions between bands are smeared by 0.1 eV, and their lifetimes, which would smooth peaks and dips, are left out.", "A reflectance is a flat surface's at normal incidence, and the colour is that of its mirror reflection in daylight. They and ε are means over polarisations. The film is free-standing and has that mean ε, and the sunlight is AM1.5G. The sphere is far smaller than the wavelength, and a value for a range is a mean over photon energy. The dip is the lowest clear local minimum from 390 to 750 nm, and its place is only rough.", "r²SCAN puts the filled d bands of Cu too high, so any transitions from them begin too low, in a true metal by some tenths of an eV.", "The lowest plasmon is taken as the first energy at which ε₁ rises through zero with an ε₂ under 2, or under 5 if that zero is sharp. The strongest peak of energy loss can lie far higher. Over 8 eV ε₁ often grazes zero, so the plasmon can be many eV wide, and another zero could have counted. Its energy hasn't been tested against measurement."], "structure": {"cell": {"a": 6.3}, "sites": [["Mg", "4a", 0, 0, 0], ["Hf", "4b", 0.5, 0.5, 0.5], ["Cu", "8c", 0.25, 0.25, 0.25]], "relaxed_in": "r²SCAN", "starting_structure": "a calculated one from the Open Quantum Materials Database"}, "values": {"unscreened_plasma_energy_of_free_electrons_eV": 5.07, "lowest_plasmon_eV": 13.7, "interband_onset_eV": null, "reflectance_percent": {"450 nm": 42, "550 nm": 38, "633 nm": 50, "650 nm": 54}, "permittivity_at_633_nm": {"ε1": -3.4, "ε2": 7.8}, "dip_in_reflectance": {"wavelength_nm": 500, "reflectance_percent": 37}, "interband_ε2": {"0.5 eV": 52, "0.75 eV": 42, "1 eV": 32, "1.25 eV": 27, "1.5 eV": 17, "2 eV": 7.4, "3 eV": 12, "5 eV": 10}, "plasmonic_quality_−ε1/ε2_at_633_nm": 0.44, "colour_CIELAB": {"L*": 69, "a*": 9, "b*": -2, "C*": 9}, "sunlight_absorbed_by_an_opaque_piece_percent": 41, "daylight_through_a_10_nm_film_percent": 44, "absorption_of_a_small_sphere_in_water_um2_per_um3": {"400 to 700 nm": 22, "700 to 1350 nm": 5.7}, "mean_interband_ε2_from_800_to_2500_nm": 33}, "ground_state": {"method": "r²SCAN", "program": "dft", "energy_above_hull_meV_per_atom": 9, "magnetic_order": "none"}, "notes_on_the_results": {"notes": ["The mean ε₁ first rises through zero at 2.15 eV, but with an ε₂ of 8.5 that is too damped to count as a plasmon. The lowest zero that is sharp, or has little loss, is the plasmon at 13.70 eV.", "Up to 8 eV, the mean ε₂ of the transitions between bands has local peaks of 52 at 0.5 eV, 13 at 2.9 eV and 11 at 5.3 eV. It is already over 1 at 0.3 eV, the lowest energy that is looked at, so no onset is given. A clear window, in which it stays under 1 just above the plasmon, is looked for only where the plasmon lies under 5 eV.", "Between 0.5 and 5 eV, a small sphere of it in water absorbs with its most prominent peak at 1.98 eV, where its cross-section for each volume is 27 μm² per μm³ and ε is −2.9 + 7.8i. By 5 eV that cross-section has risen further, to 43. The sphere's plasmon needs ε₁ near −3.5 and a small ε₂."]}, "run_times": {"this_property": ["r²SCAN single point with independent-particle optics (4 atoms, 1,024 k-points, 63 bands, k·p interpolation between the k-points): 24 s on 4 vCPUs (AMD EPYC)."]}}